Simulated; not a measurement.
{"property": "binding of a point defect to a dislocation", "host": "GaP", "host_structure": "zinc-blende", "dislocation": "30° Shockley partial", "burgers_vector": "1/6⟨112⟩, 2.23 Å long", "line": "⟨110⟩", "glide_plane": "{111}", "core": "Ga core", "form": "glide set, with its core atoms paired along the line", "defect": "Mg in place of Ga", "series": ["Substitutes for Ga, and its vacancy, at the 30° Shockley partial (Ga core) in GaP, by defect", "Mg in place of Ga at the dislocations of GaP, by dislocation"], "definition": "The defect's energy in the perfect crystal less that at its best place found at the core, each over the same cell without it, so that a positive value means attraction. The defect is defined by the atoms added and removed, and may take any shape. The main value has the Fermi level at the middle of each method's own gap, and on each side the charge that HSE06 makes stable there, among those found. The cores' own bands keep their filling.", "cell": "A periodic cell of 576 atoms, 15.4 Å long along the line, has two straight dislocations of opposite sign, joined by a ribbon of intrinsic stacking fault. Each lies 19 Å from the nearest other, and the cell was strained to cancel its mean stress, except along the line. The two cores are chemically unlike, and can carry opposite charges, which shifts each one's electrostatic potential. One dislocation takes the defect.", "method": "Plane-wave PAW DFT in our DFT code, at 0 K, with no vibrations or spin–orbit coupling. Every run has a cutoff of 330 eV (the middle of its fade, and below the program's default for many elements) and Gaussian smearing of 0.01 eV. r²SCAN relaxed the structures, at its own lattice. The values in HSE06 and a dielectric-dependent r²SCAN hybrid (10.7% exact exchange, which is 1/ε∞ in r²SCAN) are single points on those. Each supercell's energy follows our DFT code's search for lower electronic states, magnetic ones included. The reference is a perfect supercell of 576 atoms with the same length along the line. Forces are under 0.02 eV/Å, at the k-point (¼, ¼, ¼). Charged cells have Kumagai and Oba's correction, with r²SCAN's static permittivity (a mean of 11.4), and the two cells are aligned by the potential at the atoms farthest from the cores. A charge counts only where our own test finds its carriers bound to the defect, and not spread through the cell or along a core. A carrier that only a hybrid's own relaxation would trap is missed.", "search": "At the core the learned potential PET-MAD made 62 relaxations, from unlike sites and from random leaps. At each charge of the main search another learned potential relaxed 42 starts. DFT relaxed 22 structures: the lowest of those and some sites picked for their strain or bonding, and at other charges its own lowest and some with a bond opened. The perfect crystal was searched likewise, with 3 in DFT.", "known_errors": "This kind of calculation missed its small check against measurements. In Si, r²SCAN binds neutral O 44% and neutral B 90% more strongly than measured, and neutral Au 53% more weakly, though measurements average over sites. A weaker check of sites, mostly against images of nitride alloys, passed with 9 of 10: in eight cases in GaN, AlN and diamond (four from one experiment) r²SCAN puts the solute on the observed side of the core, as its size alone would, and in GaN it picks the dislocation that gathers more Al, but not the one that gathers more Mg. Binding energies in other hosts, and the charge levels, are unchecked. In 15 repeats, a cell with 1.8 times the atoms changed r²SCAN's binding by 0.025 eV (3%) on average, and by up to 0.08 eV (20%) for a charged dopant in GaAs. In 5, a longer line changed it by 0.016 eV (1%) on average. In 29 random cases, two searches from different seeds, one twice as wide and neither with exchanges of atoms, gave main values within 0.05 eV in 25. For a vacancy and an interstitial in SiC they differed by 0.6 and 0.7 eV (19 and 66%). In 6 cases the energy at some charge differed by over 0.1 eV, so the other charges and the levels are less sure. On 67 bindings in 14 semiconductors, r²SCAN in VASP differed by 0.024 eV (2%) on average, and at most by 0.18 eV (43%), for Cu in InP. That leaves out five in which VASP ended in another spin state, and those in which it gave no value. In 58 tests of r²SCAN, PBEsol and RPBE on small cells, these settings gave forces within 0.5% of those at 600 eV with the default cores.", "doubts": ["A charged defect's binding here includes the electrostatic potential of a charged line, which depends on the distance to the other core, and in a real crystal on its screening."], "charge": {"at_the_core": -1, "in_the_perfect_crystal": -1}, "binding_energy_eV": {"r²SCAN": 0.24, "HSE06": 0.23, "dielectric-dependent r²SCAN hybrid": 0.24}, "agreement": "All find attraction. They span 0.01 eV, or 4% of their mean size.", "by_charge": {"+3": {"r²SCAN at the core": "3 P at 2.40 Å, 0.0 μB, but not stable while the clean core is neutral, so the core itself may hold these carriers", "r²SCAN in the perfect crystal": "not calculated"}, "+2": {"r²SCAN at the core": "3 P at 2.40–2.41 Å, 1.0 μB, but not stable while the clean core is neutral, so the core itself may hold these carriers", "r²SCAN in the perfect crystal": "not calculated"}, "+1": {"r²SCAN at the core": "3 P at 2.41–2.43 Å, 0.0 μB", "r²SCAN in the perfect crystal": "leaves holes in a band"}, "0": {"r²SCAN at the core": "4 P at 2.48–2.51 Å, 1.0 μB", "r²SCAN in the perfect crystal": "leaves holes in a band"}, "−1": {"r²SCAN at the core": "4 P at 2.49–2.52 Å, 0.0 μB", "r²SCAN in the perfect crystal": "4 P at 2.46 Å, 0.0 μB", "binding_eV": {"r²SCAN": 0.24, "HSE06": 0.23}}}, "charge_levels": {"about": "Transitions between the charges that count, in eV above the perfect crystal's valence edge, so with no shallow, hydrogen-like ones. HSE06 has only the charges that r²SCAN makes stable in or near its gap, at the core or in the crystal. The core's are given only within the window in which the clean core stays neutral, as judged by the clean array's bands and by opening a bond to trap two carriers.", "r²SCAN": {"crystal's_gap": 1.85, "in_the_perfect_crystal": "none found", "window": [0.42, 1.47], "at_the_core": {"+1/−1": 0.73}, "binding_eV_with_the_Fermi_level_at_the_window's_ends": [0.85, 0.24]}, "HSE06": {"crystal's_gap": 2.23, "in_the_perfect_crystal": "none found", "window": [0.71, 1.96], "at_the_core": {"+1/−1": 1.04}, "binding_eV_with_the_Fermi_level_at_the_window's_ends": [0.89, 0.23]}}, "by_place": {"about": "r²SCAN's binding at each unlike place that it relaxed, with the charge −1 there and in the perfect crystal. It leaves out 5 where the defect didn't hold that charge or the other dislocation changed, which may be lower.", "columns": ["x from the core's middle (Å)", "y", "the clean site's volume (% over the crystal's)", "nearest atoms", "binding (eV)"], "rows": [[1.7, -2.6, 5.1, "4 P at 2.49–2.52 Å", 0.24], [1.8, -2.6, 4.1, "4 P at 2.48–2.53 Å", 0.23], [-9.5, -8.9, 0.2, "4 P at 2.46–2.47 Å", 0.0, "between the dislocations"], [-1.0, 3.8, -4.7, "4 P at 2.44–2.46 Å", -0.44]]}, "structures_in_r²SCAN": {"about": "Of the main states. Atoms are given in Å from the guest, with z along the line, and at the core y normal to {111}. The crystal's nearest neighbours are 2.36 Å apart. A Löwdin charge depends on its basis, and suits only a comparison of the two places.", "clean_core": {"period_ang": 7.71, "in_7.71_ang_of_line": {"rings_of_3_4_5_or_7_atoms": {"5": 3}, "atoms_without_their_four_usual_neighbours": {"Ga bonded to 1 Ga and 3 P": 2}}, "shortest_and_longest_bonds_ang": {"Ga–P": [2.32, 2.46], "Ga–Ga": [2.48, 2.48]}, "least_and_greatest_bond_angle_deg": [88, 128]}, "at_the_core": {"ang_from_the_core's_middle": 3.1, "side": "away from the extra half-plane (stretched)", "clean_site's_Voronoi_volume_percent_over_the_crystal's": 5.1, "clean_site's_neighbours": {"P": 4}, "electron's_potential_energy_at_the_clean_site_over_the_far_atoms'_eV": 0.04, "nearest_atoms": "4 P at 2.49–2.52 Å", "ang_off_its_site": 0.06, "host_atoms_that_moved_over_0.3_bonds": 0, "Lowdin_charge_e": 1.44, "moment_added_to_the_cell_muB": 0.0, "charge_correction_eV": 0.06, "atoms": ["Mg 0.00 0.00 0.00", "P 0.27 2.43 0.49", "P 1.22 -0.90 -1.98", "P 1.27 -0.86 1.97", "P -2.34 -0.79 -0.51", "Ga -3.45 -0.02 1.37", "Ga 1.41 3.13 -1.43", "Ga 0.14 -0.04 3.84", "Ga 0.11 -0.06 -3.86", "Ga 1.17 -3.19 1.84", "Ga -2.27 -3.13 -0.37", "Ga 3.44 -0.09 -1.85", "Ga 1.17 -3.22 -2.05", "Ga -1.67 3.36 1.41", "Ga 3.48 -0.09 2.04", "P -2.18 -0.73 3.38", "P 0.43 2.27 -3.42", "Ga 1.52 3.11 2.33"]}, "in_the_perfect_crystal": {"nearest_atoms": "4 P at 2.46 Å", "ang_off_its_site": 0.0, "host_atoms_that_moved_over_0.3_bonds": 0, "Lowdin_charge_e": 1.44, "moment_added_to_the_cell_muB": 0.0, "charge_correction_eV": 0.06, "atoms": ["Mg 0.00 0.00 0.00", "P 1.17 -0.82 2.00", "P 1.17 -0.82 -2.00", "P -2.32 -0.82 0.00", "P 0.00 2.46 0.00", "Ga 0.03 -0.02 3.86", "Ga 0.03 -0.02 -3.86", "Ga -3.36 -0.02 1.92", "Ga -3.36 -0.02 -1.92", "Ga -1.10 3.17 1.92", "Ga -1.10 3.17 -1.92", "Ga -2.25 -3.15 0.00", "Ga 2.22 3.17 0.00", "Ga 1.13 -3.15 -1.95", "Ga 3.34 -0.02 -1.95", "Ga 1.13 -3.15 1.95", "Ga 3.34 -0.02 1.95"]}}, "run_times": ["r²SCAN relaxation of the host alone in the dipole's cell, with a search for lower electronic states, in our DFT code (576 atoms): 46 s on one H200.", "a search of a defect's sites and shapes, with the learned potential PET-MAD, 2 runs (576 atoms): 211 to 349 s each on 16 vCPUs (AMD EPYC).", "r²SCAN relaxation of the defect in the dipole's cell, with a search for lower electronic states, in our DFT code, 22 runs (576 atoms): 42 to 125 s each on one H100.", "relaxations with a learned potential, and not DFT, 8 runs (576 atoms): 3 to 17 s each on one shared H100.", "r²SCAN relaxation of the host after the guest has left, in the dipole's cell, with a search for lower electronic states, in our DFT code, 4 runs (576 atoms): 46 to 79 s each on one H100.", "HSE06 single point of the defect in the dipole's cell, with a search for lower electronic states, in our DFT code, 3 runs (576 atoms): 103 to 106 s each on one H100.", "HSE06 single point of the host alone in the dipole's cell, with a search for lower electronic states, in our DFT code (576 atoms): 86 s on one H100.", "r²SCAN relaxation of carriers that the clean core traps, in the dipole's cell, with a search for lower electronic states, in our DFT code, 2 runs (576 atoms): 43 to 76 s each on one H100.", "HSE06 single point of carriers that the clean core traps, in the dipole's cell, with a search for lower electronic states, in our DFT code (576 atoms): 87 s on one H100.", "dielectric-dependent r²SCAN hybrid single point of the defect in the dipole's cell, with a search for lower electronic states, in our DFT code (576 atoms): 122 s on one H100.", "dielectric-dependent r²SCAN hybrid single point of the host alone in the dipole's cell, with a search for lower electronic states, in our DFT code (576 atoms): 116 s on one H200.", "r²SCAN relaxation of the host alone in the perfect supercell, with a search for lower electronic states, in our DFT code (576 atoms): 35 s on one H200.", "r²SCAN relaxation of the defect in the perfect supercell, with a search for lower electronic states, in our DFT code, 3 runs (576 atoms): 42 to 76 s each on one H100.", "HSE06 single point of the defect in the perfect supercell, with a search for lower electronic states, in our DFT code (576 atoms): 107 s on one H100.", "HSE06 single point of the host alone in the perfect supercell, with a search for lower electronic states, in our DFT code (576 atoms): 79 s on one H200.", "dielectric-dependent r²SCAN hybrid single point of the defect in the perfect supercell, with a search for lower electronic states, in our DFT code (576 atoms): 123 s on one H100.", "dielectric-dependent r²SCAN hybrid single point of the host alone in the perfect supercell, with a search for lower electronic states, in our DFT code (576 atoms): 112 s on one H200."]}